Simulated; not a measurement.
{"formula": "Ca4ReN5", "space_group": "I4", "property": "effective masses", "method": {"name": "r²SCAN without spin–orbit coupling or phonons, as the bare bands' conductivity masses, averaged over each edge's carriers at 300 K", "program": "The DFT code and BoltzTraP2 26.3.1"}, "notes": ["A carrier's mass is the harmonic mean over directions.", "The distance to the next band is the least at one k-point, among the states within 0.1 eV of the edge.", "Spin–orbit coupling on its heavy atoms can change the masses markedly.", "Coordinates of k are in the reciprocal axes of the conventional cell.", "The remaining notes are on the crystal's structure and ground state.", "The gap in r²SCAN is typically 20 to 30% too narrow, by our tests."], "caution": "Some of these results are doubtful; see the notes after them.", "structure": {"cell": {"a": 7.404, "c": 5.045}, "sites": [["Ca", "8c", 0.1052, 0.3012, 0], ["Re", "2a", 0, 0, 0.4392], ["N", "2a", 0, 0, 0.0853], ["N", "8c", 0.0821, 0.2534, 0.5083]], "relaxed_in": "r²SCAN", "starting_structure": "a calculated one from the Alexandria database"}, "values": {"electron_mass_mₑ": 3.0, "electron_masses_by_direction_mₑ": {"in the ab plane": 2.4, "along c": 7.0}, "electron_density_of_states_mass_mₑ": 10, "effective_density_of_conduction_states_at_300_K_per_cm3": 8.3e+20, "conduction_bottom_at": "near k = (0.72, 0, 0.23)", "distance_to_the_next_conduction_band_eV": 0.59, "hole_mass_mₑ": 4.5, "hole_masses_by_direction_mₑ": {"in the ab plane": 5.0, "along c": 3.7}, "hole_density_of_states_mass_mₑ": 9.0, "effective_density_of_valence_states_at_300_K_per_cm3": 6.8e+20, "valence_top_at": "near k = (0, 0, 0.07)", "distance_to_the_next_valence_band_eV": 0.0}, "ground_state": {"method": "r²SCAN", "program": "dft", "energy_above_hull_meV_per_atom": 0, "magnetic_order": "none"}, "notes_on_the_results": {"on_the_method": {"known_error": "We have no test on bands as narrow as its electrons' and holes', whose masses depend strongly on the functional, and whose real carriers often hop as small polarons."}}, "run_times": {"this_property": ["r²SCAN single point with band energies, 3 runs (10 atoms, 81 k-points): from 7 s (bands at 2 k-points) to 21 s (bands at 56 k-points) on 4 vCPUs, summing to 38 s.", "r²SCAN single point with band energies, 4 runs (10 atoms, 81 k-points): from 12 s (bands at 262 k-points) to 16 s (bands at 320 k-points) on 16 vCPUs (AMD EPYC), summing to 57 s.", "BoltzTraP2, band interpolation and Boltzmann transport (10 atoms, 5 bands, 583 irreducible k-points): 25 s on 4 vCPUs (Intel Xeon).", "Together these used 19 vCPU-minutes."]}}